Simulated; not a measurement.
{"formula": "AgCr(PO4)2", "space_group": "P-1", "property": "Bader charges", "method": {"name": "r²SCAN+U (U = 1 eV on Cr), with Bader's analysis of the density", "program": "our DFT code", "known_error": "In our tests on over 100 crystals, our DFT code's and VASP's mean charges of an element differed by 0.01 e in the median, and by about 0.3 e at most, in perchlorates, where our DFT code's match a calculation with all the electrons."}, "notes": ["Sites are numbered by element in the order of the structure's list, and are given only where an element's atoms differ by 0.05 e or more.", "A Bader charge is not an oxidation state: in a salt it's usually smaller, and in an alloy it also counts how the atoms share the space.", "Our own script averages the atoms' charges, and gives any maximum of the density on a bond between two like atoms of a non-metal or metalloid to those atoms.", "Electrons between the atoms, as in an electride, count as an atom's unless the density has a maximum there.", "The remaining notes are on the crystal's structure and ground state.", "r²SCAN+U can choose the wrong magnetic order, or give one to a crystal that really has none.", "With a U, an order of the d orbitals can distort a crystal far more than it really does."], "caution": "The crystal's structure or ground state is in some doubt; see the notes after the results.", "structure": {"cell": {"a": 4.661, "b": 4.883, "c": 7.49, "alpha": 93.66, "beta": 98.76, "gamma": 118.18}, "sites": [["Ag", "1a", 0, 0, 0], ["Cr", "1b", 0, 0, 0.5], ["P", "2i", 0.217, 0.5823, 0.288], ["O", "2i", 0.0341, 0.7089, 0.6439], ["O", "2i", 0.0795, 0.8175, 0.2777], ["O", "2i", 0.27, 0.4856, 0.1049], ["O", "2i", 0.4516, 0.2506, 0.5703]], "relaxed_in": "r²SCAN+U (U = 1 eV on Cr)", "starting_structure": "a calculated one from the Alexandria database"}, "values": {"mean_charges_e": {"Ag": 1.1, "Cr": 2.18, "P": 3.88, "O": -1.38}, "charges_of_unlike_sites_e": {"O1": -1.42, "O2": -1.39, "O3": -1.38, "O4": -1.34}, "mean_basin_volumes_Å3": {"Ag": 20.1, "Cr": 6.8, "P": 2.8, "O": 14.2}}, "ground_state": {"method": "r²SCAN+U", "program": "our DFT code", "energy_above_hull_meV_per_atom": 78, "magnetic_order": "ferrimagnetic"}, "notes_on_the_results": {"notes": ["The remaining notes are on the crystal's structure and ground state.", "The crystal's relaxation moved far from the starting structure.", "The crystal's relaxation began in space group R-3 with 12 atoms in the primitive cell, and didn't keep that symmetry.", "The crystal comes out as a metal with its U, which suits insulators: a U favours moments, and an order of charges or orbitals that would open a gap can be missed."]}, "run_times": {"this_property": ["Our DFT code, r²SCAN+U single point with Bader charges (12 atoms, 660 k-points, spin-polarised): 74 s on 16 vCPUs (AMD EPYC)."]}}